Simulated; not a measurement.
{"formula": "CaYAgSe3", "space_group": "P2_1/m", "property": "lattice thermal conductivity", "of": {"temperature_K": 300}, "method": {"name": "the phonons' Boltzmann equation with three-phonon, four-phonon and isotope scattering, and wave-like tunnelling between branches, on forces from r²SCAN", "program": "The DFT code, phono3py 4.13 and FourPhonon 1.3, with our own scripts for the force constants", "known_error": "In our test of r²SCAN near 300 K on 7 crystals with such strongly damped phonons, it was typically a factor of 1.4 from the measured value, and mostly too low."}, "notes": ["The crystal is taken as perfectly ordered, and any mixing of its elements on one kind of site, as in a solid solution, would usually lower the conductivity, and greatly if their masses differ widely.", "The conductivity is a mean over directions, for the perfect lattice as it is at 0 K, whether or not that survives to this temperature.", "The force constants were fitted to the forces in 118 randomly displaced supercells, with Born charges found by perturbation theory with r²SCAN.", "The strongest bonds set the cubic forces' share, which says little of a loosely held atom.", "The carriers' medians are weighted by the heat that each mode carries, and that of the free path needn't be the product of the other two. These medians follow whichever modes still carry the heat, so more scattering can raise them.", "Branches are counted from the lowest at each wavevector.", "The phonons' mesh has 735 wavevectors, and a listed mode's share of the heat is that of all its equivalent wavevectors together. The modes nearest Γ also stand for the longer waves that the mesh misses, so their shares, and those of the lowest frequencies, depend on the mesh.", "Tunnelling between branches is in the conductivity, and is left out of the shares of the heat and of the medians.", "An element's sites are numbered in the order in which the structure lists them.", "Wavevectors q are in the reciprocal axes of the conventional cell.", "The remaining notes are on the crystal's structure and ground state.", "r²SCAN puts Cu's and Ag's filled d levels too high, so such a compound's gap is typically 0.6 to 1.1 eV too narrow, and can close."], "caution": "Some of these results are doubtful; see the notes after them.", "structure": {"cell": {"a": 8.201, "b": 4.078, "c": 9.202, "beta": 103.26}, "sites": [["Ag", "2e", 0.0927, 0.25, 0.0823], ["Ca", "2e", 0.1974, 0.25, 0.7452], ["Y", "2e", 0.6759, 0.25, 0.6703], ["Se", "2e", 0.0877, 0.25, 0.3667], ["Se", "2e", 0.5743, 0.25, 0.3467], ["Se", "2e", 0.7312, 0.25, 0.9915]], "relaxed_in": "r²SCAN", "starting_structure": "a calculated one from the Open Quantum Materials Database"}, "values": {"conductivity_W_per_m_K": 1.2, "conductivity_by_axis_W_per_m_K": {"a": 1.1, "b": 1.5, "c": 0.96}, "principal_conductivities_W_per_m_K": [0.95, 1.2, 1.5], "isotopically_pure_conductivity_W_per_m_K": 1.2, "conductivity_in_100_nm_grains_W_per_m_K": 0.95, "conductivity_by_axis_within_one_100_nm_grain_W_per_m_K": {"a": 0.84, "b": 1.3, "c": 0.69}, "frequency_below_which_heat_is_carried_in_100_nm_grains_cm-1": {"50%": 40, "90%": 168}, "percent_of_heat_by_the_lowest_three_branches_in_100_nm_grains": 54, "lattice_thermal_diffusivity_mm2_per_s": 0.76, "isochoric_heat_capacity_MJ_per_m3_K": 1.6, "heat_carriers": {"median_free_path_nm": 18, "median_speed_km_per_s": 2.0, "median_lifetime_ps": 8.8, "percent_of_heat_capacity_that_carries_half_the_heat": 0.59}, "frequency_below_which_heat_is_carried_cm-1": {"50%": 30, "90%": 147}, "percent_of_heat_by_frequency_cm-1": {"0 to 20": 27, "20 to 40": 36, "40 to 60": 7, "60 to 80": 7, "80 to 100": 4, "100 to 120": 4, "120 to 140": 5, "140 to 160": 3, "160 to 180": 2, "180 to 200": 3, "over 200": 3}, "percent_of_heat_by_branch": {"1": 24, "2": 23, "3": 18, "4": 1, "5": 3, "6": 3, "7 to 36": 27}, "modes_that_carry_the_most_heat": [{"branch": 1, "at": "q = (1/7, 0, 0)", "equivalent_wavevectors": 2, "frequency_cm-1": 13, "speed_km_per_s": 2.3, "lifetime_ps": 110, "percent_of_heat": 4.6}, {"branch": 2, "at": "q = (0, 0, 1/7)", "equivalent_wavevectors": 2, "frequency_cm-1": 12, "speed_km_per_s": 2.2, "lifetime_ps": 130, "percent_of_heat": 4.0}, {"branch": 3, "at": "q = (0, 1/15, 0)", "equivalent_wavevectors": 2, "frequency_cm-1": 24, "speed_km_per_s": 4.2, "lifetime_ps": 26, "percent_of_heat": 3.1}, {"branch": 2, "at": "q = (1/7, 1/15, 0)", "equivalent_wavevectors": 4, "frequency_cm-1": 18, "speed_km_per_s": 2.1, "lifetime_ps": 57, "percent_of_heat": 3.1}, {"branch": 3, "at": "q = (1/7, 0, 0)", "equivalent_wavevectors": 2, "frequency_cm-1": 20, "speed_km_per_s": 3.1, "lifetime_ps": 36, "percent_of_heat": 2.6}, {"branch": 3, "at": "q = (1/7, 0, −1/7)", "equivalent_wavevectors": 2, "frequency_cm-1": 27, "speed_km_per_s": 3.5, "lifetime_ps": 27, "percent_of_heat": 2.2}, {"branch": 3, "at": "q = (0, 1/15, 1/7)", "equivalent_wavevectors": 4, "frequency_cm-1": 30, "speed_km_per_s": 3.8, "lifetime_ps": 12, "percent_of_heat": 1.9}, {"branch": 2, "at": "q = (1/7, 1/15, −1/7)", "equivalent_wavevectors": 4, "frequency_cm-1": 21, "speed_km_per_s": 2.2, "lifetime_ps": 32, "percent_of_heat": 1.9}], "heat_capacity_weighted_anharmonic_linewidth_percent_of_frequency": 4.4, "cubic_forces_at_classical_thermal_displacements_percent_of_harmonic": 21, "four_phonon_percent_of_heat_carrying_phonons_scattering": 13, "tunnelling_percent_of_conductivity": 18}, "ground_state": {"method": "r²SCAN", "program": "dft", "energy_above_hull_meV_per_atom": 39, "magnetic_order": "none"}, "notes_on_the_results": {"notes": ["The direction of the lowest principal value lies 12° from c.", "The conductivity would be 13% higher without four-phonon scattering, and unchanged in the relaxation-time approximation.", "Our own correction for the longest sound waves, which phono3py's mesh samples poorly, gives 12% of the conductivity.", "The grains' walls are taken to scatter every phonon. The conductivity in grains includes 0.22 W/(m K) of tunnelling, which was calculated again with the walls' scattering added to the modes' widths. The values by axis within one grain include tunnelling.", "Tunnelling isn't calculated again for the mean values without four-phonon scattering and with one isotope of each element, but is held at 0.22 W/(m K).", "By the fitted force constants, the lowest optical mode at Γ is 50 cm⁻¹, moving the atoms mostly along a, with 47% of its kinetic energy on Ag and 34% on Se (13% on Se1 and 12% on Se3); and the lowest mode of the waves that double the cell, at q = (1/2, 0, 1/2), is 19 cm⁻¹, with 47% of its kinetic energy on Se (24% on Se3 and 12% on Se2), 31% on Ag and 17% on Y. Under 40 cm⁻¹ the fit can be off by tens of cm⁻¹, and can hide a weak instability. A mode can be low because its atoms are heavy, so these shares needn't show which atom is held most loosely.", "At 300 K its phonons are strongly damped. Heat then also shifts their frequencies, which is left out, and can change the value by a third or more.", "A separate calculation of its harmonic spectrum, by frozen waves, found no imaginary mode at its own wavevectors.", "The remaining notes are on the crystal's structure and ground state.", "The crystal's relaxation moved far from the starting structure."]}, "run_times": {"this_property": ["Drawing of randomly displaced supercells: 3 s on 4 vCPUs (AMD EPYC).", "r²SCAN single point, 88 runs: from 8 s (60 atoms, 4 k-points) to 52 s (60 atoms, 18 k-points) on 16 vCPUs, summing to 27 min.", "r²SCAN single point, 34 runs: from 33 s to 57 s (both of those: 36 atoms, 2×2×2 k-mesh) on 4 vCPUs (Intel Xeon), summing to 23 min.", "r²SCAN DFPT permittivity and Born charges with their ground state (12 atoms, 80 k-points, further k-points of its own for the field's response): 2.3 min on 16 vCPUs (Intel Xeon).", "phono3py and FourPhonon, phonon Boltzmann transport with three-phonon scattering and randomly sampled four-phonon processes, after a fit of force constants to given forces (12 atoms, 735 three-phonon q-points): 7.6 min on 16 vCPUs (AMD EPYC).", "Together these used 12 vCPU-hours."]}}